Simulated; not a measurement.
{"formula": "CaBi2Ta2O9", "space_group": "Cmc2_1", "property": "orbital make-up of the electronic states", "method": {"name": "r²SCAN, with Löwdin's projections of the states", "program": "our DFT code", "known_error": "In our tests on 61 crystals, our DFT code and VASP agreed within 0.05 eV on a centre and 1 point on a share nine times in ten, but another choice of orbitals often changes a share by 10 to 60% of itself, and typically moves a centre by 0.1 eV, or by 0.3 for an early metal's d and 0.7 for a metal's p."}, "notes": ["Our DFT code projects the states on free atoms' orbitals, made orthogonal by Löwdin's method, and our own script averages over energy, so counts and shares are approximate.", "A shell's centre is the mean energy of the middle 80% of its filled states, over all its element's atoms, and its marks are the means around their 10% and 90% points. Its count includes its share of the bonds, so a formally empty shell has one too.", "What a shell has below the lowest energy that is counted, as in the 2s bands of N, O and F, is left out, so its count can be short.", "Energies are from the valence-band top, and states are counted down to −12 eV, or −17 for Bi 6s. A shell may have gaps between its marks, so its centre is a mean and needn't be a level. Weight in a distant band can pull a mark far out, and the centre too.", "The shares of the highest filled and the lowest empty state are means over any states that are degenerate with them. Those within 0.3 eV can differ, since a flatter band nearby can outweigh that state.", "The rest of the states lies in shells that aren't named, such as most elements' outer s, or in no orbital, as between the atoms. Most metals' empty p shells aren't projected on, so their neighbours' counts and shares take in part of that weight.", "The empty d shell of Ca is projected on for the shares, and not for the counts.", "The d shell of Ca is wide enough to take in part of the neighbours' states, so its weight in the filled states can be too high.", "These states are calculated without spin–orbit coupling, which would split Bi 6p and Ta 5d.", "The remaining notes are on the crystal's structure and ground state.", "With spin–orbit coupling a gap in r²SCAN is usually too narrow, so it needn't be nearer the real one than the gap without."], "caution": "The crystal's structure or ground state is in some doubt; see the notes after the results.", "structure": {"cell": {"a": 25.101, "b": 5.435, "c": 5.491}, "sites": [["Ca", "4a", 0, 0.2447, 0], ["Bi", "8b", 0.1989, 0.2213, 0.0418], ["Ta", "8b", 0.0815, 0.2525, 0.4659], ["O", "4a", 0, 0.3274, 0.4297], ["O", "8b", 0.0615, 0.0371, 0.7342], ["O", "8b", 0.0858, 0.4483, 0.1515], ["O", "8b", 0.1543, 0.1722, 0.4522], ["O", "8b", 0.251, 0.484, 0.2635]], "relaxed_in": "r²SCAN", "starting_structure": "a measured one from the Crystallography Open Database"}, "values": {"filled_shells": {"Bi 6s": {"electrons_per_atom": 1.8, "centre_eV": -7.75, "lower_mark_eV": -9.5, "upper_mark_eV": -0.6}, "Bi 6p": {"electrons_per_atom": 1.3, "centre_eV": -3.14, "lower_mark_eV": -4.7, "upper_mark_eV": -0.8}, "Ta 5d": {"electrons_per_atom": 2.3, "centre_eV": -3.76, "lower_mark_eV": -5.2, "upper_mark_eV": -1.8}, "O 2p": {"electrons_per_atom": 5.0, "centre_eV": -2.31, "lower_mark_eV": -4.7, "upper_mark_eV": -0.6}}, "shares_within_0.3_eV_of_the_valence_band_top_percent": {"O 2p": 77, "Bi 6s": 13, "Bi 6p": 6, "Ta 5d": 2, "the rest": 2}, "shares_within_0.3_eV_of_the_conduction_band_bottom_percent": {"Ta 5d": 86, "O 2p": 8, "Bi 6p": 2, "Ca 3d": 1, "the rest": 2}, "shares_of_the_highest_filled_state_percent": {"O 2p": 80, "Bi 6s": 11, "Bi 6p": 6, "Ta 5d": 1, "the rest": 3}, "shares_of_the_lowest_empty_state_percent": {"Ta 5d": 84, "O 2p": 7, "Bi 6p": 4, "Ca 3d": 2, "the rest": 2}}, "ground_state": {"method": "r²SCAN", "program": "our DFT code", "energy_above_hull_meV_per_atom": 0, "magnetic_order": "none"}, "notes_on_the_results": {"notes": ["The remaining notes are on the crystal's structure and ground state.", "Learned potentials relaxed some other structures of this formula and put them higher, and DFT didn't calculate them, so one may still be lower.", "Without spin–orbit coupling, a wide gap in r²SCAN of an oxide of Bi is typically within about 10% of the measured edge of absorption."]}, "run_times": {"this_property": ["Our DFT code, r²SCAN single point with density of states, 2 runs (28 atoms, 5×5×5 k-mesh, 1,210-point k-mesh for the density of states): 2.0 to 2.2 min each on 16 vCPUs (AMD EPYC).", "Of these, the runs added for the analysis of the shells (methods run: r²SCAN) used 35 vCPU-minutes.", "Of these, the runs added for the analysis of the band edges (methods run: r²SCAN) used 33 vCPU-minutes.", "A calculation may also rest on runs that weren't added for it."]}}